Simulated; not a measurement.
{"reaction": "CoCl2(AsH3) → CoCl2 + AsH3", "what": "Loss of AsH3 from (arsine)dichlorocobalt as a neutral molecule, in the gas", "ligands": {"AsH3": "arsine"}, "about": "Each species is calculated as one uncharged molecule in vacuum, in its lowest form found, whatever its form in a real solid, liquid or vapour. Molecules are chosen to fill series, and some have never been made.", "series": ["Loss of AsH3 from MCl2(AsH3) as a neutral molecule, in the gas", "Loss of L from CoCl2L as a neutral molecule, in the gas"], "method": {"program": "The DFT code, in Gaussian basis sets, with all electrons and scalar relativity (X2C).", "structures": "Shapes, conformers and spins were searched with the learned potential OrbMol-v2. The lowest few of each spin were then relaxed in PBE0-D3(BJ), which also gave the harmonic vibrations. That used x2c-TZVPPall on C and H, and the energies' basis on other atoms.", "energies": "Single points on those structures, each with a search for lower electronic states, in x2c-TZVPPall (quadruple zeta from K on) with added diffuse functions, and with no counterpoise correction. Open shells are unrestricted, and so is a singlet where that lowers it. Each species has the spin that is lowest in ωB97M-V, which is the main method. ωB97M(2) is a double hybrid. Its second-order term can fail badly for a partly filled d shell, above all in the first row.", "CCSD(T)": "On restricted Hartree–Fock orbitals, in x2c-TZVPPall, plus MP2's change on going to x2c-QZVPPall with added diffuse functions. Hf to Hg instead have cc-pwCVTZ-PP and cc-pwCVQZ-PP, with core potentials. The valence is correlated, with any shells just under it, and the rest is frozen. It isn't extrapolated to a complete basis.", "thermal_terms": "An ideal gas at 1 bar, of rigid rotors with PBE0-D3(BJ)'s unscaled harmonic vibrations. The entropy of modes under about 100 cm⁻¹ is damped by Grimme's formula. Only one conformer counts, so entropies and free energies of floppy molecules are rough. All the methods share these terms, and the spin–orbit shift.", "charges_and_bond_orders": "Intrinsic charges and spin populations come from the DFT code's own form of intrinsic atomic orbitals, and bond orders are Wiberg–Mayer indices in similar orbitals.", "spin_orbit_coupling": "Only degenerate radicals' first-order lowering is counted, from their PBE0 orbitals, or for a free atom from the DFT code's built-in PBE atom."}, "check_against_measurements": "On 25 measured binding enthalpies of neutral ligands (mostly CO on transition metals, and amines and ethers on group 13), ωB97M-V is off by a mean of 13 kJ/mol (12%), and misses the marks that were set beforehand. Its changes between like molecules are 52% off, and 23 of the 27 clear ones have the right sign. The other methods' mean errors are PBE0-D3(BJ) 14% (a miss), r²SCAN-D4 17% (a miss), ωB97M(2) 27% (a miss), CCSD(T) 9.9% on 18. CCSD(T)'s leaves out 2 cases with a free Cu atom or opposed spins, withheld by a rule made after this check showed that such values can be far off.", "check_of_the_search": "Of 139 random reactions that were searched again, with 2.5 times the effort and other random starts, 0 of 263 species and 2 of 32 saddles came out over 4 kJ/mol lower. The largest fall in a barrier was 41 kJ/mol (13%). The reaction enthalpies moved by a mean of 0.1 kJ/mol (0.04%). That leaves out 1 whose repeat hadn't ended.", "products_less_reactants": {"enthalpy_at_298_K_kJ_per_mol": {"ωB97M-V": 42.5, "PBE0-D3(BJ)": 52.2, "r²SCAN-D4": 51.2, "ωB97M(2)": 49.5, "CCSD(T)": 44.6}, "agreement": "The 5 values agree on its sign. They span 10 kJ/mol, or 23% of ωB97M-V's.", "its_parts_kJ_per_mol": {"ωB97M-V electronic energy": 53.4, "spin–orbit shift": -6.2, "PBE0-D3(BJ) zero-point energy": -6.0, "heating to 298 K": 1.3}, "PBE0-D3(BJ)_entropy_at_298_K_J_per_mol_K": 114, "ωB97M-V_Gibbs_energy_at_1_bar_kJ_per_mol": {"298 K": 8, "500 K": -16, "700 K": -41}, "D3(BJ)_dispersion's_part_of_PBE0's_value_kJ_per_mol": 8.8}, "the_broken_bond_in_PBE0-D3(BJ)": {"ligand": "AsH3", "distances_Å": {"Co–As": 2.511}, "bond_order": 0.35, "relaxed_force_constant_N_per_m": 63, "ligand's_intrinsic_charge_e": 0.15, "ligand's_Bader_charge_e": 0.18, "electronic_energy_to_part_the_unrelaxed_fragments_kJ_per_mol": 82, "their_relaxation_afterwards_kJ_per_mol": {"the rest": -12, "the ligand": -7}}, "ceilings_on_the_rate": {"method": "A rough ceiling, as no path was searched: the equilibrium constant, times the rate at which the two products would rejoin if every collision of hard spheres 5 Å across did so, and at most kT/h. A barrier to rejoining, a change of spin or the need to line up makes the real rate lower, perhaps by powers of ten. It's the forward rate alone, in the high-pressure limit, so a small molecule at a reactor's pressure can be far slower, and a surface far faster. The rates aren't checked against measurements, and an error of 10 kJ/mol changes one 8-fold at 300 °C. The methods share their entropies, whose error can be tenfold too, and isn't in the spread.", "200 °C": {"log10_of_the_rate_per_s": {"ωB97M-V": 11.2, "PBE0-D3(BJ)": 10.1, "r²SCAN-D4": 10.2, "ωB97M(2)": 10.4, "CCSD(T)": 10.9}, "spread_across_methods_in_powers_of_ten": 1.1, "in_ωB97M-V": {"set_by": "the products' parting", "ΔH_kJ_per_mol": 42, "log10_of_the_prefactor_of_exp(−ΔH/RT)_per_s": 15.8}}, "300 °C": {"log10_of_the_rate_per_s": {"ωB97M-V": 12.0, "PBE0-D3(BJ)": 11.1, "r²SCAN-D4": 11.2, "ωB97M(2)": 11.4, "CCSD(T)": 11.8}, "spread_across_methods_in_powers_of_ten": 0.9, "in_ωB97M-V": {"set_by": "the products' parting", "ΔH_kJ_per_mol": 41, "log10_of_the_prefactor_of_exp(−ΔH/RT)_per_s": 15.7}}, "400 °C": {"log10_of_the_rate_per_s": {"ωB97M-V": 12.6, "PBE0-D3(BJ)": 11.9, "r²SCAN-D4": 11.9, "ωB97M(2)": 12.1, "CCSD(T)": 12.4}, "spread_across_methods_in_powers_of_ten": 0.8, "in_ωB97M-V": {"set_by": "the products' parting", "ΔH_kJ_per_mol": 40, "log10_of_the_prefactor_of_exp(−ΔH/RT)_per_s": 15.7}}}, "species": [{"species": "CoCl2(AsH3)", "name": "(arsine)dichlorocobalt", "formula": "H3AsCl2Co", "spin": "quartet", "⟨S²⟩_in_ωB97M-V": 3.761, "spins_tried": ["doublet", "quartet"], "electronic_energies_of_other_low_spins_over_this_one_kJ_per_mol": {"broken-symmetry doublet (a mixture of spins, with ⟨S²⟩ = 1.26 in ωB97M-V)": {"ωB97M-V": 70.6, "PBE0-D3(BJ)": 69.0, "r²SCAN-D4": 40.7, "ωB97M(2)": 41.1}}, "starts_relaxed": {"by the learned potential": 46, "by DFT, until clearly higher": 12}, "in_PBE0-D3(BJ)": {"bonds_to_the_centre": [{"ligand": "Cl", "count": 2, "distances_Å": {"Co–Cl": 2.131}, "bond_order": 0.59, "relaxed_force_constant_N_per_m": 206, "ligand's_intrinsic_charge_e": -0.63}, {"ligand": "AsH3", "count": 1, "distances_Å": {"Co–As": 2.511}, "bond_order": 0.35, "relaxed_force_constant_N_per_m": 63, "ligand's_intrinsic_charge_e": 0.15}], "angles_degrees": {"As–Co–Cl": [99, 106], "Cl–Co–Cl": [154]}, "centre's_charge_e": {"intrinsic": 1.13, "Bader": 1.08}, "centre's_intrinsic_spin_population": 2.68, "dipole_moment_D": 4.94, "highest_filled_level_eV": -7.81, "orbital_gap_eV": 4.72, "zero_point_energy_kJ_per_mol": 69.5, "entropy_at_298_K_J_per_mol_K": 395, "strongest_harmonic_infrared_bands_[cm⁻¹,km/mol]": [[335, 16], [459, 111], [896, 86], [2274, 58], [2296, 48]], "atoms_Å": "Co 0.000 0.000 0.000; Cl -0.725 -1.940 0.504; Cl -0.141 2.128 -0.177; As 2.311 -0.335 -0.921; H 3.435 0.445 -0.303; H 2.552 0.068 -2.347; H 2.978 -1.679 -0.964"}}, {"species": "CoCl2", "name": "cobalt dichloride", "formula": "Cl2Co", "spin": "quartet", "⟨S²⟩_in_ωB97M-V": 3.762, "spins_tried": ["doublet", "quartet"], "starts_relaxed": {"by the learned potential": 14, "by DFT, until clearly higher": 7}, "in_PBE0-D3(BJ)": {"bonds_to_the_centre": [{"ligand": "Cl", "count": 2, "distances_Å": {"Co–Cl": 2.078}, "bond_order": 0.7, "relaxed_force_constant_N_per_m": 259, "ligand's_intrinsic_charge_e": -0.57}], "angles_degrees": {"Cl–Co–Cl": [180]}, "centre's_charge_e": {"intrinsic": 1.14, "Bader": 1.13}, "centre's_intrinsic_spin_population": 2.72, "dipole_moment_D": 0.0, "highest_filled_level_eV": -8.91, "orbital_gap_eV": 5.1, "zero_point_energy_kJ_per_mol": 6.2, "entropy_at_298_K_J_per_mol_K": 286, "strongest_harmonic_infrared_bands_[cm⁻¹,km/mol]": [[517, 136]], "atoms_Å": "Co 0.000 0.000 0.000; Cl 1.914 -0.269 0.765; Cl -1.914 0.269 -0.765"}}, {"species": "AsH3", "name": "arsine", "formula": "H3As", "smiles": "[AsH3]", "spin": "singlet"}], "run_times": ["search over shapes, conformers and spins, with the learned potential OrbMol-v2, 3 runs (3 to 7 atoms): 10 to 50 s each on 4 vCPUs (AMD EPYC).", "PBE0-D3(BJ) relaxations and vibrations, in the DFT code, 3 runs (3 to 7 atoms): 25 to 5,440 s each on 4 vCPUs (AMD EPYC).", "single points in four functionals, with PBE0's charges and bond orders, in the DFT code, 4 runs (3 to 7 atoms): 11 to 340 s each on 4 vCPUs (AMD EPYC).", "CCSD(T) in a triple-zeta basis, and MP2 in a quadruple-zeta one, in the DFT code (7 atoms): 1,511 s on 8 vCPUs (AMD EPYC).", "CCSD(T) in a triple-zeta basis, and MP2 in a quadruple-zeta one, in the DFT code, 2 runs (3 to 4 atoms): 5 to 91 s each on 4 vCPUs (AMD EPYC).", "PBE0-D3(BJ) single points of the two unrelaxed fragments, in the DFT code (3 atoms): 26 s on 4 vCPUs (AMD EPYC)."]}